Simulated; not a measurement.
{"formula": "YOF", "space_group": "Pnma", "property": "Bader charges", "method": {"name": "r²SCAN, with Bader's analysis of the density", "program": "our DFT code", "known_error": "In our tests on over 100 crystals, our DFT code's and VASP's mean charges of an element differed by 0.01 e in the median, and by about 0.3 e at most, in perchlorates, where our DFT code's match a calculation with all the electrons."}, "notes": ["A Bader charge is not an oxidation state: in a salt it's usually smaller, and in an alloy it also counts how the atoms share the space.", "Our own script averages the atoms' charges, and gives any maximum of the density on a bond between two like atoms of a non-metal or metalloid to those atoms.", "The remaining notes are on the crystal's structure and ground state.", "The gap in r²SCAN is typically 20 to 30% too narrow, by our tests."], "values": {"mean_charges_e": {"Y": 2.28, "O": -1.43, "F": -0.85}, "mean_basin_volumes_Å3": {"Y": 12.5, "O": 14.3, "F": 14.4}}, "structure": {"cell": {"a": 10.961, "b": 3.697, "c": 4.064}, "sites": [["Y", "4c", 0.1014, 0.25, 0.2467], ["O", "4c", 0.0165, 0.25, 0.7449], ["F", "4c", 0.2736, 0.25, 0.5884]], "relaxed_in": "r²SCAN", "starting_structure": "a calculated one from the Alexandria database"}, "ground_state": {"method": "r²SCAN", "program": "our DFT code", "energy_above_hull_meV_per_atom": 19, "magnetic_order": "none"}, "notes_on_the_results": {"notes": ["The remaining notes are on the crystal's structure and ground state.", "The crystal lies 19 meV per atom above another structure of this formula, a measured one (COD 2106385) in space group R-3m."]}, "run_times": {"this_property": ["Our DFT code, r²SCAN single point with Bader charges (12 atoms, 240 k-points): 13 s on 4 vCPUs (AMD EPYC)."]}}